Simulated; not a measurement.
{"subject": "Diffusion of one Cr adatom on W(211)", "series": ["Adatoms on W(211), in which the adatom changes", "Cr adatoms on metals' bcc (211) faces, in which the substrate's metal changes"], "substrate": "The cell has W₈₄ and one adatom, in 10.93 × 13.38 Å at 90°, and is 23.1 Å high. It was cut from the bcc crystal (a = 3.154 Å in PBEsol), with close-packed rows along x, and its lowest 36 atoms are held. The clean slab was relaxed in each semilocal method, also from one random shake, which found nothing lower by over 0.02 eV. No other reconstruction was tried, whatever the real face does.", "method": {"PBEsol": "Plane-wave PAW in the DFT code, with a cutoff of 420 eV (the middle of a smooth one), 3 × 3 k-points centred on Γ, Gaussian smearing of 0.15 eV extrapolated to zero, and a dipole correction. Spin is collinear, with a free moment. Each site and saddle is converged to 0.03 eV/Å on DFT's own forces, and each saddle's DFT curvature along its path is negative or nearly zero, unless a doubt says otherwise. Forces had an SCF tolerance of 1e-6 eV an atom, which is looser than the default. Each energy had the default, and the program's search for lower electronic states. In a magnetic slab that search keeps the order of the slab's moments.", "r²SCAN+rVV10": "Converged in the same way at its own lattice constant (+0.2%), with a cutoff of 510 eV. Its points began at PBEsol's, and it had no search of its own for other sites or paths.", "RPBE": "Converged in the same way at its own lattice constant (+1.4%), with a cutoff of 420 eV. Its points began at PBEsol's, and it had no search of its own for other sites or paths.", "search": "The learned potential PET-OMat-S v1.0.0 and then PET-OMAD-S v1.0.0, corrected to this case's 114 PBEsol points, proposed the structures. From 9 unlike places it found 2 sites and traced 3 paths between sites, and 2 exchanges with one surface atom, of which DFT followed the lowest if it came within about 0.6 eV of the hops. Every energy here is DFT's, but which sites a saddle joins, and the stability of each point in other directions, rest on that corrected potential.", "left_out": "The energies have no zero-point or thermal part, and no spin–orbit coupling. The cell is neutral, and the surface has no defects but those named."}, "known_errors": ["Against 87 measured barriers on flat faces, mostly of metals, r²SCAN+rVV10's median error is 26% (0.08 eV), more often too high than too low, which misses our mark of 20%. Between cases that share an adatom or a substrate and differ by over 0.1 eV, it has the right order in 169 of 186 pairs, with a mean error of 47% of the mean difference. The measurements have errors too, and those of different laboratories sometimes differ severalfold. On the 67 that all three have, the median errors are 25% in r²SCAN+rVV10, 26% in PBEsol and 19% in RPBE.", "Against 26 measured adsorption energies of metal atoms, nearly all on metals, r²SCAN+rVV10's median error is 26% (0.53 eV; always guessing the measured median gives 15%), and it binds too strongly in 21. That misses our mark of 10%.", "A harder search from other starts, begun on another potential, was made for 24 random cases of this sort. It changed none of 31 barriers by over 0.03 eV, and 2 more had a value in only one of the searches. Rearranged structures are only met by chance, and it met one over 0.1 eV below the usual search's lowest in 1 of those cases. In one its lowest site was 1.6 eV (20%) higher.", "In 15 random cases on flat metals, two more layers with a finer k-mesh and more vacuum changed barriers by a mean of 0.01 eV (2% of their mean size) and at most 0.03 eV, and adsorption energies by a mean of 0.04 eV (1% or less of their mean size) and at most 0.14 eV. In 1 case the larger cell gave no barrier. In one more the two cells' lowest sites were unlike structures, 2.8 eV apart.", "In 11 random cases on flat metals, a wider cell changed barriers by a mean of 0.01 eV (3% of their mean size) and at most 0.07 eV, and adsorption energies by a mean of 0.04 eV (1% of their mean size) and at most 0.11 eV. In one more the two cells' lowest sites were unlike structures, 1.1 eV apart."], "meanings": "An adsorption energy is from the clean slab and the free atom, and is negative where the atom binds. A barrier for hopping is the highest saddle on the lowest route that was found from the adatom's lowest site to a copy of it, less that site's energy. A structure counts as rearranged, and not as a site, if an atom of the slab has left its place, or if the adatom lies over 2 Å below where it would touch the slab from above (by covalent radii). In an exchange the adatom takes a surface atom's place, and that atom becomes the adatom. Its barrier also counts from the lowest site.", "doubts": ["Some of these results are doubtful; see the notes after them."], "energies_eV": {"barrier for hopping, in the easiest direction": {"PBEsol": 0.481, "r²SCAN+rVV10": 0.328, "RPBE": 0.375}, "barrier for hopping, in any other direction": {"PBEsol": 1.649, "r²SCAN+rVV10": 1.321, "RPBE": 1.273}, "barrier for exchange with a surface atom": {"PBEsol": 1.806, "r²SCAN+rVV10": 2.344, "RPBE": 1.961}, "adsorption energy": {"PBEsol": -4.126, "r²SCAN+rVV10": -3.66, "RPBE": -3.258}}, "agreement_between_methods": ["The barrier for hopping spans 0.153 eV among these 3 methods, or 39% of their mean size.", "The adsorption energy spans 0.868 eV among these 3 methods, or 24% of their mean size.", "Of the easiest hop and exchange, the easiest hop is lower in PBEsol, r²SCAN+rVV10 and RPBE.", "They agree on the sign of each energy that more than one of them gives."], "rates_per_second": {"about": "At 25, 100, 250 and 400 °C, for crossing one copy of that saddle from the site that its barrier counts from, by transition-state theory with no tunnelling or recrossing. Every method takes PBEsol's prefactors, which treat the adatom alone, on a held slab, as a quantum harmonic oscillator. The prefactors haven't been checked against measurements, and an error of 0.1 eV in a barrier changes a rate 49-fold at 25 °C and 5.6-fold at 400 °C.", "hopping, in the easiest direction": {"prefactor": "3.2e12, 3.2e12, 3.2e12, 3.2e12 (from vibrations of 3.1, 4.2 and 4.6 THz at the site, and 3.8 and 4.9 THz across the saddle)", "PBEsol": "2.4e4, 1.0e6, 7.4e7, 7.9e8", "r²SCAN+rVV10": "9.1e6, 1.2e8, 2.2e9, 1.1e10", "RPBE": "1.5e6, 2.7e7, 7.7e8, 4.9e9", "fastest_over_slowest": "3.9e2, 1.2e2, 30, 14"}, "hopping, in any other direction": {"prefactor": "5.0e12, 5.0e12, 4.9e12, 4.9e12 (from vibrations of 3.1, 4.2 and 4.6 THz at the site, and 2.5 and 4.9 THz across the saddle)", "PBEsol": "6.7e-16, 2.7e-10, 6.4e-4, 2.2e0", "r²SCAN+rVV10": "2.3e-10, 7.2e-6, 9.3e-1, 6.3e2", "RPBE": "1.5e-9, 3.2e-5, 2.7e0, 1.5e3", "fastest_over_slowest": "2.3e6, 1.2e5, 4.2e3, 6.5e2"}, "exchange with a surface atom": {"prefactor": "3.2e12, 3.2e12, 3.2e12, 3.2e12 (assumed to be that for hopping in the easiest direction, so these rates may be tenfold off or more)", "PBEsol": "9.5e-19, 1.3e-12, 1.3e-5, 9.5e-2", "r²SCAN+rVV10": "7.6e-28, 7.0e-20, 8.3e-11, 8.9e-6", "RPBE": "2.3e-21, 1.0e-14, 4.1e-7, 6.6e-3", "fastest_over_slowest": "1.2e9, 1.8e7, 1.5e5, 1.1e4"}}, "routes_in_PBEsol": {"barrier for hopping, in the easiest direction": "The route runs along the close-packed rows. On the corrected potential the route has 1 move, of 2.7 Å, and advances by (-2.7, 0.0) Å.", "barrier for hopping, in any other direction": "The route runs across the close-packed rows. On the corrected potential the route has 2 moves, of 2.7 and 2.4 Å, and advances by (0.0, -4.5) Å.", "barrier for exchange with a surface atom": "On the corrected potential the W atom that is pushed out ends 5.1 Å from where the adatom was, across the close-packed rows."}, "sites_and_saddles_in_PBEsol": {"lowest site": {"nearest_neighbours_A": "1 W at 2.48, 2 W at 2.63, 1 W at 2.86", "height_over_the_clean_slab's_outermost_atom_A": 1.14, "most_displaced_atom_of_the_slab": "W, by 0.07 Å", "adatom's_Bader_charge_e": 0.25, "adatom's_Hirshfeld_moment_muB": 2.84, "cell's_moment_muB": 2.34, "change_in_the_work_function_eV": -0.07, "atoms_around_the_adatom_A": "Cr 0.00 0.00 0.00; W 0.94 0.00 -2.29; W -0.84 2.23 -1.11; W -0.84 -2.23 -1.11; W -1.82 0.00 -2.20; W 1.87 2.19 -1.12; W 1.87 -2.19 -1.12; W -0.03 2.23 -3.54; W -0.03 -2.24 -3.54"}, "saddle of the hop in the easiest direction": {"energy_over_the_lowest_site_eV": 0.481, "nearest_neighbours_A": "1 W at 2.57, 2 W at 2.65", "height_over_the_clean_slab's_outermost_atom_A": 1.34, "most_displaced_atom_of_the_slab": "W, by 0.09 Å", "adatom's_Bader_charge_e": 0.32, "adatom's_Hirshfeld_moment_muB": 3.54, "cell's_moment_muB": 3.2, "change_in_the_work_function_eV": -0.1, "adatom's_rough_share_of_the_motion_along_the_path": 0.98, "atoms_around_the_adatom_A": "Cr 0.00 0.00 0.00; W -0.45 0.00 -2.53; W 0.53 -2.23 -1.33; W 0.53 2.24 -1.33; W 2.28 0.00 -2.42; W -2.16 -2.21 -1.31; W -2.16 2.21 -1.31; W -3.17 0.00 -2.43; W 3.24 -2.23 -1.33; W 3.24 2.23 -1.33"}, "saddle of the hop in another direction": {"energy_over_the_lowest_site_eV": 1.649, "nearest_neighbours_A": "2 W at 2.63", "height_over_the_clean_slab's_outermost_atom_A": 2.27, "most_displaced_atom_of_the_slab": "W, by 0.04 Å", "adatom's_Bader_charge_e": 0.22, "adatom's_Hirshfeld_moment_muB": 4.3, "cell's_moment_muB": 4.31, "change_in_the_work_function_eV": -0.35, "adatom's_rough_share_of_the_motion_along_the_path": 0.99, "atoms_around_the_adatom_A": "Cr 0.00 0.00 0.00; W 1.37 -0.01 -2.24; W -1.35 -0.01 -2.25; W 0.36 2.22 -3.37; W 0.36 -2.25 -3.37; W 4.07 -0.01 -2.25; W -2.36 2.22 -3.36; W -4.09 -0.01 -2.26; W -2.37 -2.25 -3.36"}, "saddle of the exchange": {"energy_over_the_lowest_site_eV": 1.806, "nearest_neighbours_A": "1 W at 2.20, 1 W at 2.44, 1 W at 2.45", "height_over_the_clean_slab's_outermost_atom_A": 0.61, "most_displaced_atom_of_the_slab": "W, by 1.02 Å, with its neighbours 1 Cr at 2.20, 1 W at 2.48, 1 W at 2.78, 1 W at 2.83 Å", "adatom's_Bader_charge_e": 0.13, "adatom's_Hirshfeld_moment_muB": 0.0, "change_in_the_work_function_eV": -0.07, "adatom's_rough_share_of_the_motion_along_the_path": 0.36, "atoms_around_the_adatom_A": "Cr 0.00 0.00 0.00; W -0.34 -2.17 -0.05; W 1.42 0.94 -1.76; W -1.43 0.94 -1.75; W 2.35 -1.31 -0.61; W 0.37 -1.32 -2.86; W -0.39 3.10 -0.60; W -2.98 -1.33 -0.63; W 2.35 3.13 -0.61; W -2.31 -1.31 -3.03; W 1.40 -3.56 -1.70"}, "end of the exchange": {"nearest_neighbours_A": "1 W at 2.43, 1 W at 2.59, 1 W at 2.61, 1 W at 2.65, 1 W at 2.75", "height_over_the_clean_slab's_outermost_atom_A": -0.12, "most_displaced_atom_of_the_slab": "W, by 3.00 Å, with its neighbours 1 W at 2.41, 1 W at 2.63, 1 W at 2.64 Å", "place": "in the place of the atom that it pushed out", "adatom's_Bader_charge_e": 0.24, "adatom's_Hirshfeld_moment_muB": 0.0, "change_in_the_work_function_eV": -0.08, "atoms_around_the_adatom_A": "Cr 0.00 0.00 0.00; W 0.86 0.04 -2.27; W -0.88 -2.17 -1.09; W -0.93 2.24 -0.96; W -2.64 0.02 0.15; W 2.75 0.04 0.11; W -1.87 0.05 -2.29; W -1.64 -2.18 1.20; W 1.83 -2.19 -0.99; W 1.78 2.25 -0.97"}}, "clean_surface": {"work_function_eV": {"PBEsol": 4.35, "r²SCAN+rVV10": 4.4, "RPBE": 4.12}, "top_layer's_d_band_centre_from_the_Fermi_level_eV": {"PBEsol": {"W": -0.02}}, "largest_Hirshfeld_moment_of_an_atom_muB": {"PBEsol": 0.0, "r²SCAN+rVV10": 0.44, "RPBE": 0.0}}, "free_atom": {"moment_muB": {"PBEsol": 6.0, "r²SCAN+rVV10": 6.0, "RPBE": 6.0}}, "notes_on_the_results": {"doubts": ["The search in PBEsol ended with a site or path that DFT hadn't converged and that might change a barrier.", "For the clean slab, the program warned in r²SCAN+rVV10 that it couldn't confirm the electronic state as the lowest.", "The methods give the adatom unlike spins at its lowest site, with 2.8 μB in PBEsol, 3.9 μB in r²SCAN+rVV10 and 3.5 μB in RPBE.", "The clean slab is magnetic in r²SCAN+rVV10 (up to 0.44 μB on an atom), but not in PBEsol and RPBE. That magnetism may be an error of the functional, which its values then carry."]}, "run_times": ["r²SCAN+rVV10 relaxation of a bulk metal in the DFT code (1 atoms): 9 s on 8 vCPUs (AMD EPYC).", "r²SCAN+rVV10 relaxation of a clean slab (84 atoms): 4,214 s on 16 vCPUs (AMD EPYC).", "PBEsol relaxation of a bulk metal in the DFT code (1 atoms): 8 s on 8 vCPUs (AMD EPYC).", "PBEsol relaxation of a clean slab, 2 runs (84 atoms): 179 to 301 s each on 16 vCPUs (AMD EPYC).", "search for sites and paths on the learned potential PET-OMat-S v1.0.0 (85 atoms): 86 s on 8 vCPUs (Intel Xeon).", "PBEsol single points that steer the search in the DFT code, 7 runs (85 atoms): 18 to 23 s each on one H100.", "search for sites and paths on the learned potential PET-OMat-S v1.0.0, corrected to the DFT points so far, 7 runs (85 atoms): 179 to 5,588 s each on 8 vCPUs (AMD EPYC, Intel Xeon).", "PBEsol points that settle a minimum, and its search for lower states, in the DFT code, 7 runs (85 atoms): 39 to 138 s each on one H100.", "PBEsol points that settle a saddle, and its search for lower states, in the DFT code, 10 runs (85 atoms): 52 to 191 s each on one H100.", "search for sites and paths on the learned potential PET-OMAD-S v1.0.0, corrected to the DFT points so far (85 atoms): 233 s on 16 vCPUs (Intel Xeon).", "search for sites and paths on the learned potential PET-OMAD-S v1.0.0, corrected to the DFT points so far, 4 runs (85 atoms): 114 to 317 s each on 8 vCPUs (AMD EPYC, Intel Xeon).", "PBEsol single point of a clean slab, with the search for lower states, in the DFT code (84 atoms): 324 s on 16 vCPUs (AMD EPYC).", "PBEsol states of a free atom in the DFT code (1 atoms): 10 s on 8 vCPUs (AMD EPYC).", "PBEsol single points for the adatom's vibrations in the DFT code, 3 runs (85 atoms): 36 to 50 s each on one H100.", "r²SCAN+rVV10 single point of a clean slab, with the search for lower states, in the DFT code (84 atoms): 134 s on one H100.", "r²SCAN+rVV10 states of a free atom in the DFT code (1 atoms): 31 s on 8 vCPUs (AMD EPYC).", "r²SCAN+rVV10 points that settle a saddle, and its search for lower states, in the DFT code, 3 runs (85 atoms): 131 to 309 s each on one H100.", "r²SCAN+rVV10 points that settle a minimum, and its search for lower states, in the DFT code (85 atoms): 107 s on one H100.", "RPBE relaxation of a bulk metal in the DFT code (1 atoms): 7 s on 8 vCPUs (AMD EPYC).", "RPBE relaxation of a clean slab, 2 runs (84 atoms): 270 to 388 s each on 16 vCPUs (AMD EPYC).", "RPBE single point of a clean slab, with the search for lower states, in the DFT code (84 atoms): 469 s on 16 vCPUs (AMD EPYC).", "RPBE states of a free atom in the DFT code (1 atoms): 10 s on 8 vCPUs (AMD EPYC).", "RPBE points that settle a saddle, and its search for lower states, in the DFT code, 3 runs (85 atoms): 49 to 168 s each on one H100.", "RPBE points that settle a minimum, and its search for lower states, in the DFT code (85 atoms): 64 s on one H100."]}